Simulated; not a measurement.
{"material": "amorphous Zn₆₈In₂₄W₈ oxide", "family": "amorphous oxide semiconductors", "design": {"base": "Zn", "second": "W", "second_percent": 8, "third": "In", "third_percent": 24, "fourth": null, "fourth_percent": 0}, "nominal_atomic_percent": {"In": 10.53, "O": 56.14, "W": 3.51, "Zn": 29.82}, "method": "One cell of this glass, which learned potentials quenched from the melt and DFT then relaxed. One cell's values scatter about the glass's. Springs kept the hot anions from pairing. So fast a quench leaves more disorder than a real glass has, and the composition may really crystallise or unmix. VASP then calculated the cells in r²SCAN+rVV10 at one k-point, without spin. A cell counts as relaxed if no force is over 0.15 eV/Å. A learned potential proposes how the ions follow a strain or a field, and directions in which it slides are pinned. That can leave one cell's modulus a fifth too high. The moduli are Voigt's averages, an upper bound. Neighbours are counted within 1.32 times the cation's usual distance to its three nearest anions, and their means are over the cations. The mean bond length averages each kind of bond's median. The formation energy is from the elements' crystals and molecules, whose runs had their own cutoff and k-meshes, with no correction. The electrons' responses are plain r²SCAN's. ε∞ is from our DFT code, by perturbation theory on a 3×3×3 mesh, with the cells as VASP had relaxed them. The ions' part of κ is VASP's, with Born charges from a finite field at one k-point. The spectrum is VASP's, of independent electrons on a 3×3×3 mesh, with the empty bands raised by HSE06's shift. Tauc's line is fitted where α is 30,000 to 200,000 per cm, and no gap is given where it ends well below the cells' lowest transitions. The index is at 633 nm, from our DFT code's ε∞, with that spectrum's dispersion.", "check_against_measurements": {"summary": "Against measurements on dense films and bulk glasses of oxides and oxynitrides, this method's mean error, and its root-mean-square error in a change, were: density 1% low and 5% (45 cases); Young's modulus 18% low and 21% (29 cases); index 1% high and 3% (34 cases); dielectric constant κ 3% low and 37% (76 cases); Tauc gap 13% low and 23% (31 cases, and 1 with no value). Over amorphous materials of all sorts, they were 1% high and 2% for 50 bond lengths, and 1% high and 13% for 53 coordination numbers. No formation energy or thermal conductivity was compared. Those cases had ε∞ from VASP's finite field at one k-point, so the index and κ with our DFT code's ε∞ haven't been compared with measurements.", "properties": {"density": {"bar": "met", "least_change_taken_as_resolved": "12%"}, "Young's modulus": {"bar": "missed, with an error in a change of 21% (23% among films), against a bar of 11% and 64% for predicting no change", "least_change_taken_as_resolved": "26%"}, "refractive index": {"bar": "missed, with an error in a change of 4.1% among films, against a bar of 3.5% and 19% for predicting no change", "least_change_taken_as_resolved": "7%"}, "dielectric constant κ": {"bar": "missed, with an error in a change of 37% (45% among films), against a bar of 15% and 90% for predicting no change", "least_change_taken_as_resolved": "57%"}, "mean bond length": {"bar": "missed, with an error in a change of 2.7% among films, against a bar of 2% and 22% for predicting no change", "least_change_taken_as_resolved": "4%"}, "mean coordination number": {"bar": "missed, with an error in a change of 13% (15% among films), against a bar of 10% and 69% for predicting no change", "least_change_taken_as_resolved": "17%"}}}, "atoms_in_the_cell": {"In": 10, "O": 54, "W": 3, "Zn": 30}, "density_g_per_cm3": 6.142, "youngs_modulus_gpa": 93.366, "mean_coordination": 4.674, "mean_bond_length_angstrom": 2.028, "formation_energy_ev_per_atom": -1.696, "static_dielectric_constant": 12.97, "refractive_index": 2.118, "bulk_modulus_gpa": 91.384, "shear_modulus_gpa": 35.107, "electronic_dielectric_constant": 4.242, "hse06_gap_between_levels_at_gamma_ev": 2.663, "failures": [], "structure_from_the_learned_potential": {"cubic_cell_side_angstrom": 10.726, "positions_angstrom": {"In": [[4.093, 3.683, 4.449], [1.454, 4.2, 9.455], [7.359, 6.978, 0.535], [7.093, 2.794, 5.543], [5.097, 6.98, 2.699], [5.693, 10.247, 4.367], [9.243, 10.11, 9.994], [1.613, 8.922, 1.354], [0.14, 8.396, 4.277], [8.763, 0.098, 5.249]], "O": [[1.054, 7.853, 10.227], [8.043, 5.548, 9.789], [10.57, 7.377, 8.043], [7.271, 9.291, 5.504], [3.095, 4.876, 0.003], [4.945, 2.496, 6.04], [9.203, 9.611, 3.467], [10.624, 0.467, 8.771], [3.808, 5.288, 3.083], [5.506, 10.492, 6.982], [5.842, 9.281, 9.404], [5.509, 6.05, 0.689], [10.466, 5.042, 10.506], [7.212, 1.095, 4.206], [8.518, 1.658, 6.602], [6.102, 7.507, 7.254], [1.826, 1.27, 6.076], [4.359, 5.281, 6.012], [8.264, 9.448, 8.019], [0.051, 10.399, 0.752], [3.235, 7.606, 1.77], [3.234, 2.381, 2.857], [6.848, 6.423, 3.956], [7.115, 3.308, 0.966], [4.846, 8.189, 4.416], [10.435, 9.768, 5.963], [3.137, 0.439, 8.509], [1.731, 2.43, 10.7], [1.064, 4.521, 2.434], [7.556, 0.447, 10.635], [1.926, 7.294, 4.852], [3.445, 7.885, 9.307], [2.953, 3.351, 8.171], [1.508, 9.811, 3.349], [7.348, 4.718, 6.455], [2.897, 10.414, 0.463], [1.916, 4.089, 5.152], [5.531, 0.334, 2.301], [8.851, 8.149, 10.519], [0.155, 3.616, 7.902], [9.129, 4.026, 4.351], [8.48, 3.011, 9.359], [9.323, 7.247, 5.246], [2.089, 5.97, 7.934], [5.825, 3.619, 8.938], [6.715, 8.359, 2.002], [0.411, 1.74, 3.351], [1.962, 8.939, 7.331], [6.19, 3.576, 3.693], [0.471, 7.373, 2.407], [4.757, 2.215, 0.19], [8.557, 5.431, 1.603], [9.743, 2.806, 1.065], [3.732, 10.698, 4.828]], "W": [[6.468, 9.186, 7.706], [1.724, 7.644, 8.514], [8.691, 3.918, 0.215]], "Zn": [[0.865, 2.593, 1.673], [6.464, 2.035, 2.562], [0.278, 3.648, 4.113], [5.707, 6.584, 5.572], [1.565, 3.031, 6.751], [2.124, 6.345, 3.067], [4.626, 3.945, 7.418], [9.434, 8.339, 6.861], [8.855, 5.475, 5.556], [7.652, 4.782, 3.231], [0.975, 10.687, 7.169], [10.387, 0.134, 2.588], [2.105, 0.969, 4.116], [5.07, 4.247, 10.655], [10.535, 5.784, 1.64], [3.033, 8.893, 4.612], [9.8, 6.708, 9.659], [3.775, 0.899, 6.642], [9.717, 2.128, 7.997], [3.852, 1.03, 1.547], [3.905, 9.783, 9.585], [6.64, 10.027, 1.094], [2.471, 5.8, 5.959], [2.956, 4.045, 1.759], [6.535, 1.969, 10.026], [3.493, 2.056, 9.489], [3.692, 6.724, 0.094], [7.861, 8.121, 3.934], [7.361, 4.611, 8.295], [1.326, 0.6, 10.169]]}}, "structure_relaxed_by_dft": {"cubic_cell_side_angstrom": 10.695, "positions_angstrom": {"In": [[4.062, 3.665, 4.442], [1.453, 4.195, 9.424], [7.336, 6.975, 0.522], [7.072, 2.797, 5.508], [5.076, 6.966, 2.704], [5.675, 10.211, 4.355], [9.235, 10.087, 9.966], [1.614, 8.906, 1.352], [0.138, 8.376, 4.262], [8.74, 0.109, 5.241]], "O": [[1.06, 7.913, 10.166], [8.018, 5.547, 9.754], [10.547, 7.358, 8.004], [7.251, 9.267, 5.538], [3.095, 4.867, 10.68], [4.935, 2.48, 6.024], [9.154, 9.579, 3.462], [10.602, 0.467, 8.737], [3.805, 5.269, 3.077], [5.445, 10.422, 6.983], [5.847, 9.24, 9.409], [5.499, 6.031, 0.698], [10.437, 5.025, 10.476], [7.194, 1.087, 4.183], [8.471, 1.658, 6.596], [6.119, 7.445, 7.261], [1.815, 1.268, 6.053], [4.331, 5.256, 5.998], [8.25, 9.44, 8.018], [0.063, 10.387, 0.748], [3.232, 7.584, 1.753], [3.187, 2.375, 2.851], [6.825, 6.394, 3.941], [7.091, 3.319, 0.971], [4.833, 8.163, 4.43], [10.409, 9.748, 5.934], [3.099, 0.433, 8.503], [1.735, 2.428, 10.668], [1.061, 4.51, 2.427], [7.556, 0.462, 10.61], [1.911, 7.267, 4.831], [3.459, 7.855, 9.237], [2.944, 3.325, 8.147], [1.508, 9.787, 3.342], [7.29, 4.726, 6.421], [2.903, 10.379, 0.468], [1.902, 4.079, 5.126], [5.506, 0.308, 2.298], [8.844, 8.135, 10.507], [0.147, 3.634, 7.867], [9.071, 3.989, 4.345], [8.464, 3.012, 9.327], [9.301, 7.23, 5.22], [2.076, 5.932, 7.932], [5.816, 3.591, 8.923], [6.687, 8.335, 2.005], [0.376, 1.729, 3.359], [1.985, 8.902, 7.244], [6.141, 3.555, 3.672], [0.463, 7.369, 2.392], [4.761, 2.203, 0.217], [8.533, 5.428, 1.594], [9.726, 2.777, 1.061], [3.724, 10.678, 4.819]], "W": [[6.46, 9.141, 7.689], [1.73, 7.633, 8.464], [8.68, 3.908, 0.22]], "Zn": [[0.885, 2.557, 1.683], [6.432, 2.023, 2.523], [0.259, 3.63, 4.101], [5.707, 6.528, 5.578], [1.557, 3.024, 6.727], [2.118, 6.323, 3.051], [4.618, 3.938, 7.411], [9.396, 8.327, 6.841], [8.816, 5.467, 5.526], [7.607, 4.752, 3.196], [0.992, 10.645, 7.15], [10.325, 0.133, 2.57], [2.088, 0.959, 4.103], [5.088, 4.224, 10.659], [10.501, 5.777, 1.641], [3.018, 8.872, 4.651], [9.769, 6.69, 9.616], [3.765, 0.907, 6.637], [9.699, 2.127, 7.972], [3.831, 1.024, 1.562], [3.913, 9.752, 9.564], [6.62, 9.996, 1.074], [2.442, 5.786, 5.953], [2.95, 4.054, 1.741], [6.526, 1.952, 9.971], [3.504, 2.055, 9.476], [3.699, 6.714, 0.068], [7.823, 8.096, 3.918], [7.34, 4.611, 8.262], [1.346, 0.597, 10.122]]}}, "run_times": ["r²SCAN response to a field in our DFT code, 4 runs (97 to 104 atoms): 32 to 40 s each on one H100."]}